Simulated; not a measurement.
{"formula": "W4PCl11", "space_group": "P1", "property": "orbital make-up of the electronic states", "method": {"name": "r²SCAN+U+rVV10 (U = 3 eV on W), with Löwdin's projections of the states", "program": "our DFT code", "known_error": "In our tests on eleven compounds of Cr to Ni, VASP's U, which acts on other orbitals than our DFT code's, gave the d states 1 to 9 points more of the valence edge, in one made the lowest empty state another band's, and moved the d states' centre up by up to 0.4 eV and the anion's p down by up to 0.6 in the five where those were compared, while another choice of orbitals often changes a share by 10 to 60% of itself."}, "notes": ["Our DFT code projects the states on free atoms' orbitals, made orthogonal by Löwdin's method, and our own script averages over energy, so counts and shares are approximate.", "A shell's centre is the mean energy of the middle 80% of its filled states, over all its element's atoms, and its marks are the means around their 10% and 90% points. Its count includes its share of the bonds, so a formally empty shell has one too.", "Energies are from the valence-band top, and states are counted down to −17 eV. A shell may have gaps between its marks, so its centre is a mean and needn't be a level. Weight in a distant band can pull a mark far out, and the centre too.", "The U lowers the filled states of the shell that it acts on and raises the empty ones, so these figures depend on its size.", "The shares of the highest filled and the lowest empty state are means over any states that are degenerate with them. Those within 0.3 eV can differ, since a flatter band nearby can outweigh that state.", "The rest of the states lies in shells that aren't named, such as most elements' outer s, or in no orbital, as between the atoms. Most metals' empty p shells aren't projected on, so their neighbours' counts and shares take in part of that weight.", "These states are calculated without spin–orbit coupling, which would split W 5d.", "The remaining notes are on the crystal's structure and ground state.", "The magnetic orders were compared without spin–orbit coupling, which is strong on W, and can change which is lowest.", "r²SCAN+U+rVV10 can choose the wrong magnetic order, or give one to a crystal that really has none.", "With a U, an order of the d orbitals can distort a crystal far more than it really does."], "caution": "The crystal's structure or ground state is in some doubt; see the notes after the results.", "structure": {"cell": {"a": 8.303, "b": 8.381, "c": 11.746, "alpha": 85.38, "beta": 85.39, "gamma": 78.63}, "sites": [["W", "1a", 0, 0, 0], ["W", "1a", 0.0026, 0.9951, 0.7504], ["W", "1a", 0.2446, 0.9053, 0.2444], ["W", "1a", 0.2574, 0.8904, 0.4873], ["W", "1a", 0.5747, 0.5735, 0.4886], ["W", "1a", 0.5844, 0.5601, 0.2455], ["W", "1a", 0.6728, 0.3253, 0.7499], ["W", "1a", 0.6778, 0.321, 0.0007], ["P", "1a", 0.3234, 0.653, 0.3714], ["P", "1a", 0.9246, 0.2457, 0.8618], ["Cl", "1a", 0.011, 0.9929, 0.3808], ["Cl", "1a", 0.0834, 0.7594, 0.1354], ["Cl", "1a", 0.0838, 0.4039, 0.8457], ["Cl", "1a", 0.089, 0.7542, 0.6321], ["Cl", "1a", 0.1668, 0.1433, 0.1053], ["Cl", "1a", 0.1692, 0.1322, 0.6062], ["Cl", "1a", 0.1725, 0.4861, 0.3891], ["Cl", "1a", 0.2394, 0.8994, 0.8683], ["Cl", "1a", 0.3993, 0.0607, 0.3495], ["Cl", "1a", 0.4288, 0.4127, 0.6321], ["Cl", "1a", 0.4349, 0.4031, 0.1369], ["Cl", "1a", 0.4904, 0.8056, 0.1174], ["Cl", "1a", 0.4983, 0.8144, 0.602], ["Cl", "1a", 0.5157, 0.1742, 0.8933], ["Cl", "1a", 0.5777, 0.5589, 0.8691], ["Cl", "1a", 0.6778, 0.3284, 0.3809], ["Cl", "1a", 0.7426, 0.7159, 0.3486], ["Cl", "1a", 0.7587, 0.0831, 0.6368], ["Cl", "1a", 0.7606, 0.0829, 0.1347], ["Cl", "1a", 0.8162, 0.4891, 0.6074], ["Cl", "1a", 0.824, 0.4846, 0.1064], ["Cl", "1a", 0.8504, 0.8391, 0.8939]], "relaxed_in": "r²SCAN+U+rVV10 (U = 3 eV on W)", "starting_structure": "a calculated one from the Materials Project"}, "values": {"filled_shells": {"W 5d": {"electrons_per_atom": 4.5, "centre_eV": -3.24, "lower_mark_eV": null, "upper_mark_eV": -0.6}, "P 3p": {"electrons_per_atom": 3.5, "centre_eV": -4.02, "lower_mark_eV": null, "upper_mark_eV": -0.7}, "Cl 3p": {"electrons_per_atom": 5.3, "centre_eV": -3.65, "lower_mark_eV": -5.5, "upper_mark_eV": -1.7}}, "shares_within_0.3_eV_of_the_valence_band_top_percent": {"W 5d": 50, "Cl 3p": 28, "P 3p": 19, "the rest": 3}, "shares_within_0.3_eV_of_the_conduction_band_bottom_percent": {"W 5d": 62, "Cl 3p": 17, "P 3p": 8, "the rest": 13}, "shares_of_the_highest_filled_state_percent": {"W 5d": 49, "Cl 3p": 28, "P 3p": 20, "the rest": 3}, "shares_of_the_lowest_empty_state_percent": {"W 5d": 66, "Cl 3p": 15, "P 3p": 7, "the rest": 13}}, "ground_state": {"method": "r²SCAN+U+rVV10", "program": "our DFT code", "energy_above_hull_meV_per_atom": 94, "magnetic_order": "antiferromagnetic"}, "notes_on_the_results": {"notes": ["Part of W 5d lies far down, among the s bands, which pull its lower mark down to −7.6 eV, so that isn't given as a value.", "Part of P 3p lies far down, among the s bands, which pull its lower mark down to −8.4 eV, so that isn't given as a value.", "The remaining notes are on the crystal's structure and ground state.", "The crystal's structure is within 0.1 Å of space group Cm.", "The crystal's relaxation began in space group C2/m with 32 atoms in the primitive cell, and didn't keep that symmetry.", "Another structure of this formula, one from the Materials Project in space group Cmcm, lies 16 meV per atom below the crystal.", "Another structure of this formula, one from the Materials Project in space group C2/m, lies 14 meV per atom below the crystal.", "The lowest calculated mixture of competing phases rests on the fitted energy of W, with which that metal's compounds are usually off by 0.1 eV for each of its atoms, and seldom by over 0.3. Alloys and other metal-rich compounds of W are left out in r²SCAN+U+rVV10, and one of them might lower the mixture.", "The electrons with a U may settle in several states, and this is the lowest that a search found in this cell.", "A U works against bonds between atoms of Mo or W, and favours moments in their place. In this crystal, atoms of Mo or W have moments, and their polyhedra share edges or faces. Not all such neighbours really bond. But if these do, their moments, their couplings and the gap may be false, and a form with shorter bonds may be more stable.", "The gap in r²SCAN+U+rVV10 may be too narrow, but a U on Mo or W can also open a gap in a crystal that is really a metal."]}, "run_times": {"this_property": ["Our DFT code, r²SCAN+U+rVV10 single point with density of states (64 atoms, 3×3×3 k-mesh, 140-point k-mesh for the density of states, spin-polarised): 30 min on 16 vCPUs (AMD EPYC)."]}}